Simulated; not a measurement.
{"formula": "Bi2Ge2Te5", "space_group": "R3m", "property": "second-order optical susceptibility", "method": {"name": "r²SCAN perturbation theory to third order, for the electrons at low frequency with the ions held, on the structure from r²SCAN+rVV10", "program": "The DFT code, with our own scripts for the figures over directions", "known_error": "The error of these figures isn't known, since our tests against measurement counted no such run."}, "notes": ["The response has local fields but no excitons, and keeps r²SCAN's own gap, which is about 0.5 eV on its k-mesh, though a mesh can miss the band edges.", "Where a cation has a lone pair, as Pb, Bi and Sn can, r²SCAN can greatly overstate the polar distortion, as it did in PbTiO₃ and Sn₂P₂S₆.", "The remaining notes are on the crystal's structure and ground state.", "Without spin–orbit coupling, the gap in r²SCAN+rVV10 of a compound of Pb, Bi or Po can be far wider than the real one, as it is in PbTe and Bi₂Te₃.", "With spin–orbit coupling a gap in r²SCAN+rVV10 is usually too narrow, so it needn't be nearer the real one than the gap without."], "caution": "Some of these results are doubtful; see the notes after them.", "structure": {"cell": {"a": 4.264, "c": 54.364}, "sites": [["Bi", "3a", 0, 0, 0], ["Bi", "3a", 0, 0, 0.4108], ["Ge", "3a", 0, 0, 0.1944], ["Ge", "3a", 0, 0, 0.5936], ["Te", "3a", 0, 0, 0.1099], ["Te", "3a", 0, 0, 0.2999], ["Te", "3a", 0, 0, 0.5025], ["Te", "3a", 0, 0, 0.7045], ["Te", "3a", 0, 0, 0.9013]], "relaxed_in": "r²SCAN+rVV10", "starting_structure": "a calculated one from the Alexandria database"}, "values": {"powder_d_pm_per_V": null, "largest_d_with_pump_and_harmonic_polarised_alike_pm_per_V": null}, "ground_state": {"method": "r²SCAN+rVV10", "program": "dft", "energy_above_hull_meV_per_atom": 48, "magnetic_order": "none"}, "notes_on_the_results": {"notes": ["This run failed a check, so its figures are only in these notes, as calculated, and aren't given as values. In r²SCAN+rVV10 the least direct gap is only 0.43 eV, under our limit of 0.7 eV, below which a response of third order depends strongly on the gap, and may not be converged.", "d = χ⁽²⁾/2 in pm/V, with x along a and z along c: d₃₃ = +3487, d₃₁ = +2402, d₂₂ = −1655, and symmetry gives the rest.", "Kurtz and Perry's root mean square over orientations, as for a powder, is 3336 pm/V. With the pump and its harmonic polarised alike, d reaches 4389 pm/V, at θ = 49° from z and φ = 30° from x.", "The electrons' refractive index at low frequency is 5.895 for light polarised across c and 4.780 along it. Miller's ratio, the powder's d over the cube of the mean susceptibility of 29.8, is 0.126 pm/V. The run bounds its own numerical error at 3.28 pm/V in an entry of d.", "Spin–orbit coupling, which this response leaves out, closes the crystal's calculated gap, and if it closes the real one these values don't hold.", "The remaining notes are on the crystal's structure and ground state.", "Another structure of this formula, one from the Materials Project in space group P-3m1, lies 12 meV per atom below the crystal.", "Spin–orbit coupling takes the ground state's density of states at the Fermi level from 0.00 to 0.04 per eV per atom."]}, "run_times": {"this_property": ["r²SCAN DFPT Raman tensors and χ⁽²⁾ with their ground state (9 atoms, 49 k-points, 2,646-point k-mesh for the density and further k-points of its own for the field's response): 64 min on 16 vCPUs (AMD EPYC)."]}}